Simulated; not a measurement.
{"formula": "C22H13F", "space_group": "P2_1", "property": "electric field gradients and quadrupole couplings", "method": {"name": "r²SCAN+rVV10", "program": "dft", "known_error": "In our tests on 74 crystals, 83 quadrupole couplings of various elements lay typically 10% from the measured ones, and within 25% four times in five, though small ones can be far off."}, "notes": ["The gradients are for atoms at rest. Vzz is the tensor's principal value of largest size. A coupling is the size of eQVzz/h, for the isotope's tabulated quadrupole moment Q (Stone, IAEA, INDC(NDS)-0833, 2021). A site's number counts its element's sites in the structure's order.", "Our tests had no ²H. Where water or a CH₃, NH₃ or NH₄ group turns, a measured coupling is an average, and can be far smaller.", "The remaining notes are on the crystal's structure and ground state.", "In a crystal of molecules, the gap in r²SCAN+rVV10 was typically 35 to 45% narrower than by G₀W₀ in our tests."], "caution": "Some of these results are doubtful; see the notes after them.", "values": {"sites": {"C1": {"Vzz_1e21_V_per_m2": 2.61, "asymmetry": 0.19}, "C2": {"Vzz_1e21_V_per_m2": 1.8, "asymmetry": 0.43}, "C3": {"Vzz_1e21_V_per_m2": 1.98, "asymmetry": 0.2}, "C4": {"Vzz_1e21_V_per_m2": 2.86, "asymmetry": 0.11}, "C5": {"Vzz_1e21_V_per_m2": 2.45, "asymmetry": 0.06}, "C6": {"Vzz_1e21_V_per_m2": 2.8, "asymmetry": 0.22}, "C7": {"Vzz_1e21_V_per_m2": 2.28, "asymmetry": 0.48}, "C8": {"Vzz_1e21_V_per_m2": 2.67, "asymmetry": 0.21}, "C9": {"Vzz_1e21_V_per_m2": 4.27, "asymmetry": 0.98}, "C10": {"Vzz_1e21_V_per_m2": 2.74, "asymmetry": 0.26}, "C11": {"Vzz_1e21_V_per_m2": 2.35, "asymmetry": 0.27}, "C12": {"Vzz_1e21_V_per_m2": 2.54, "asymmetry": 0.27}, "C13": {"Vzz_1e21_V_per_m2": 2.88, "asymmetry": 0.19}, "C14": {"Vzz_1e21_V_per_m2": 3.13, "asymmetry": 0.12}, "C15": {"Vzz_1e21_V_per_m2": 2.95, "asymmetry": 0.22}, "C16": {"Vzz_1e21_V_per_m2": 2.98, "asymmetry": 0.31}, "C17": {"Vzz_1e21_V_per_m2": 3.02, "asymmetry": 0.27}, "C18": {"Vzz_1e21_V_per_m2": 2.89, "asymmetry": 0.2}, "C19": {"Vzz_1e21_V_per_m2": 2.76, "asymmetry": 0.16}, "C20": {"Vzz_1e21_V_per_m2": 2.86, "asymmetry": 0.27}, "C21": {"Vzz_1e21_V_per_m2": 3.09, "asymmetry": 0.14}, "C22": {"Vzz_1e21_V_per_m2": 2.97, "asymmetry": 0.14}, "H1": {"Vzz_1e21_V_per_m2": 2.9, "asymmetry": 0.08, "Vzz_axis": "towards a neighbouring C", "isotope": "2H", "quadrupole_coupling_size_MHz": 0.2, "highest_NQR_line_MHz": 0.154}, "H2": {"Vzz_1e21_V_per_m2": 2.87, "asymmetry": 0.07, "Vzz_axis": "towards a neighbouring C", "isotope": "2H", "quadrupole_coupling_size_MHz": 0.198, "highest_NQR_line_MHz": 0.152}, "H3": {"Vzz_1e21_V_per_m2": 2.85, "asymmetry": 0.08, "Vzz_axis": "towards a neighbouring C", "isotope": "2H", "quadrupole_coupling_size_MHz": 0.197, "highest_NQR_line_MHz": 0.152}, "H4": {"Vzz_1e21_V_per_m2": 2.9, "asymmetry": 0.08, "Vzz_axis": "towards a neighbouring C", "isotope": "2H", "quadrupole_coupling_size_MHz": 0.2, "highest_NQR_line_MHz": 0.154}, "H5": {"Vzz_1e21_V_per_m2": 2.84, "asymmetry": 0.06, "Vzz_axis": "towards a neighbouring C", "isotope": "2H", "quadrupole_coupling_size_MHz": 0.196, "highest_NQR_line_MHz": 0.15}, "H6": {"Vzz_1e21_V_per_m2": 2.88, "asymmetry": 0.06, "Vzz_axis": "towards a neighbouring C", "isotope": "2H", "quadrupole_coupling_size_MHz": 0.199, "highest_NQR_line_MHz": 0.152}, "H7": {"Vzz_1e21_V_per_m2": 2.96, "asymmetry": 0.07, "Vzz_axis": "towards a neighbouring C", "isotope": "2H", "quadrupole_coupling_size_MHz": 0.205, "highest_NQR_line_MHz": 0.157}, "H8": {"Vzz_1e21_V_per_m2": 2.91, "asymmetry": 0.06, "Vzz_axis": "towards a neighbouring C", "isotope": "2H", "quadrupole_coupling_size_MHz": 0.201, "highest_NQR_line_MHz": 0.154}, "H9": {"Vzz_1e21_V_per_m2": 2.89, "asymmetry": 0.06, "Vzz_axis": "towards a neighbouring C", "isotope": "2H", "quadrupole_coupling_size_MHz": 0.2, "highest_NQR_line_MHz": 0.153}, "H10": {"Vzz_1e21_V_per_m2": 2.86, "asymmetry": 0.06, "Vzz_axis": "towards a neighbouring C", "isotope": "2H", "quadrupole_coupling_size_MHz": 0.198, "highest_NQR_line_MHz": 0.151}, "H11": {"Vzz_1e21_V_per_m2": 2.93, "asymmetry": 0.05, "Vzz_axis": "towards a neighbouring C", "isotope": "2H", "quadrupole_coupling_size_MHz": 0.202, "highest_NQR_line_MHz": 0.154}, "H12": {"Vzz_1e21_V_per_m2": 2.89, "asymmetry": 0.07, "Vzz_axis": "towards a neighbouring C", "isotope": "2H", "quadrupole_coupling_size_MHz": 0.2, "highest_NQR_line_MHz": 0.153}, "H13": {"Vzz_1e21_V_per_m2": 2.89, "asymmetry": 0.06, "Vzz_axis": "towards a neighbouring C", "isotope": "2H", "quadrupole_coupling_size_MHz": 0.2, "highest_NQR_line_MHz": 0.153}, "F": {"Vzz_1e21_V_per_m2": 27.4, "asymmetry": 0.2}}}, "structure": {"cell": {"a": 9.095, "b": 5.188, "c": 14.577, "beta": 104.55}, "sites": [["C", "2a", 0.0379, 0, 0.368], ["C", "2a", 0.0543, 0.6277, 0.2636], ["C", "2a", 0.065, 0.2617, 0.1575], ["C", "2a", 0.0831, 0.8145, 0.8975], ["C", "2a", 0.1006, 0.1594, 0.7836], ["C", "2a", 0.1091, 0.1779, 0.4379], ["C", "2a", 0.1261, 0.8009, 0.3407], ["C", "2a", 0.1248, 0.5101, 0.6726], ["C", "2a", 0.1307, 0.4226, 0.2296], ["C", "2a", 0.1463, 0.6738, 0.9809], ["C", "2a", 0.1636, 0.0263, 0.8716], ["C", "2a", 0.1939, 0.3275, 0.7423], ["C", "2a", 0.2179, 0.6887, 0.6413], ["C", "2a", 0.2621, 0.1647, 0.4812], ["C", "2a", 0.2799, 0.7509, 0.0422], ["C", "2a", 0.2824, 0.7917, 0.387], ["C", "2a", 0.2957, 0.1085, 0.9392], ["C", "2a", 0.349, 0.9699, 0.455], ["C", "2a", 0.3518, 0.9766, 0.0225], ["C", "2a", 0.3536, 0.305, 0.7653], ["C", "2a", 0.374, 0.6779, 0.672], ["C", "2a", 0.4426, 0.4774, 0.7315], ["H", "2a", 0.0434, 0.3304, 0.459], ["H", "2a", 0.0847, 0.5079, 0.9969], ["H", "2a", 0.1304, 0.104, 0.139], ["H", "2a", 0.1681, 0.8361, 0.5906], ["H", "2a", 0.3124, 0.3038, 0.5355], ["H", "2a", 0.3263, 0.642, 0.1065], ["H", "2a", 0.3534, 0.6448, 0.3687], ["H", "2a", 0.3501, 0.2864, 0.9279], ["H", "2a", 0.4068, 0.1446, 0.8083], ["H", "2a", 0.4505, 0.0516, 0.0736], ["H", "2a", 0.4428, 0.8183, 0.6469], ["H", "2a", 0.4698, 0.9575, 0.4878], ["H", "2a", 0.4349, 0.9564, 0.25], ["F", "2a", 0.2783, 0.3729, 0.2718]], "relaxed_in": "r²SCAN+rVV10", "starting_structure": "a measured one from the Crystallography Open Database"}, "ground_state": {"method": "r²SCAN+rVV10", "program": "dft", "energy_above_hull_meV_per_atom": 170, "magnetic_order": "none"}, "notes_on_the_results": {"notes": ["Where the asymmetry is near 1, Vzz's sign and axis say little.", "The remaining notes are on the crystal's structure and ground state.", "Its volume ends 6% smaller than in the measured structure from which it began. The calculation leaves out thermal and zero-point expansion."]}, "run_times": {"this_property": ["r²SCAN+rVV10 single point with electric field gradients (72 atoms, 60 k-points): 31 s on 16 vCPUs (AMD EPYC)."]}}